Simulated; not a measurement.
{"property": "migration barrier of a dopant or an impurity", "host": "TiO2", "host_structure": "rutile", "guest": "W", "defect": "interstitial W", "charge": 6, "unpaired_electrons": 0, "choice_of_charge": "A rough first look in r²SCAN tried the charges +6, +5, +4, +3 and +2. This one was taken as the lowest of those over part of the gap. It needn't be the stable one at a given Fermi level.", "definition": "The highest point of the lowest path that was found on which the guest can travel without end in at least one direction, counted from the defect's lowest form (a form is a relaxed local minimum), at a fixed charge and spin. As for diffusion in equilibrium, the path needn't pass through that form, though a guest that starts there has to get out of it first. The guest may take a host atom's site while that atom stays beside it (within 3.3 Å for the lowest form, unless the path has a lower one, and about 4.5 Å on the way, or 0.3 Å more in the larger cell). It leaves out the energy to form the defect, and any trapping at others.", "method": "Plane-wave PAW DFT in our DFT code, on the host's r²SCAN lattice, with the supercell fixed and all atoms free. Forms were relaxed from many starts and joined by climbing-image elastic bands, in r²SCAN at 420 eV, in 72 sites with one mean-value k-point. The search then went on from its low forms and hops in 270 sites with one mean-value k-point. In all it took 134 relaxations and 100 bands in r²SCAN. r²SCAN's barrier is from single points on the deciding structures, at 520 eV with 2×2×2 k-points. HSE06's adds to each of those the change from r²SCAN to HSE06 in the 72-site cell, where both relaxed the forms and the bands. HSE06 had no search of its own. The barrier has no spin polarisation. Single points at 420 eV, with the searches' k-points, then tested the lowest form and the highest saddle against r²SCAN's triplet and, if that lay under 2.5 eV above, against a start with opposite spins. Warnings about magnetism can come from those. A charged cell has a uniform background, and no correction, which would nearly cancel in a barrier. There is no zero-point, thermal, spin–orbit or added dispersion term.", "known_errors": "Against measured barriers of interstitials, r²SCAN missed 13 in covalent semiconductors, mostly silicon, by 0.11 eV on average (at worst 0.75 too low); 5 of H, Li and He in TiO₂, SnO₂ and In₂O₃ by 0.42 eV on average (at worst 1.15 too low); and 10 loosely measured ones, most in nitrides, by 0.43 eV on average (at worst 1.15 too low). HSE06 did about as well. None was of a halogen or in HfO₂, ZrO₂ or Al₂O₃, and a measured barrier can include trapping or be along a harder direction. The search can miss a lower form or path. A second one, with other random starts and twice the effort, moved 3 of 97 barriers by over 0.1 eV. VASP, on the same structures, came within 0.02 eV of 18 r²SCAN barriers of closed-shell defects in hosts with a gap, on average, and 0.11 at worst.", "migration_barrier_eV": {"r2SCAN": 1.41, "HSE06": 1.38}, "r2SCAN_barrier_is_for_travel": "within the (0 0 1) plane", "directions": {"about": "These are r²SCAN's as relaxed, and those by extent count from form A. Directions and planes are in the conventional cell, and stand for their equivalents, which together may span more dimensions than one path does. All but the lowest had a lighter search, and so are upper bounds.", "r2SCAN_barriers_by_extent_of_travel_eV": {"within the (0 0 1) plane": 1.41, "in all three dimensions": 1.94}, "if_it_never_rests_on_a_host_site": {"r2SCAN_barrier_eV": 1.57, "from_a_form_whose_r2SCAN_energy_is_eV": 0.37, "which_is": "W between the sites. Nearest to the guest are 4 O at 1.80 to 1.92 Å and 2 O at 2.16 Å."}}, "path": {"about": "Structures and energies here are r²SCAN's as relaxed, before the final single points, and energies count from form A. A letter stands for all of a form's copies by symmetry, and a hop may be taken either way. Up to five of the lowest forms are listed, with those on the path. Other atoms than those named may lie well off their sites.", "forms": {"A": {"r2SCAN_energy_eV": 0.0, "is": "W on a site of Ti, with a displaced Ti atom 3.5 Å from it. Nearest to the guest are 6 O at 1.85 to 2.00 Å."}, "B": {"r2SCAN_energy_eV": 0.11, "is": "W on a site of Ti, with a displaced Ti atom 3.9 Å from it. Nearest to the guest are 6 O at 1.83 to 2.00 Å."}, "C": {"r2SCAN_energy_eV": 0.23, "is": "W on a site of Ti, with a displaced Ti atom 3.1 Å from it. Nearest to the guest are 6 O at 1.80 to 2.08 Å."}, "D": {"r2SCAN_energy_eV": 0.37, "is": "W between the sites. Nearest to the guest are 4 O at 1.80 to 1.92 Å and 2 O at 2.16 Å."}, "E": {"r2SCAN_energy_eV": 0.48, "is": "W 0.3 Å from a site of Ti, with a displaced Ti atom 2.8 Å from it. Nearest to the guest are 3 O at 1.78 to 1.81 Å and 3 O at 2.02 to 2.18 Å."}, "F": {"r2SCAN_energy_eV": 1.2, "is": "W between the sites. Nearest to the guest are 6 O at 1.87 to 1.93 Å."}, "G": {"r2SCAN_energy_eV": 1.69, "is": "W 0.3 Å from a site of Ti, with a displaced Ti atom 3.1 Å from it. Nearest to the guest are 6 O at 1.78 to 2.12 Å."}}, "hops": [{"hop": 1, "between": ["C", "B"], "largest_moves": "Ti by 1.4 Å", "r2SCAN_energies_along_it_eV": [0.24, 0.32, 0.5, 0.31, 0.14, 0.11]}, {"hop": 2, "between": ["B", "A"], "largest_moves": "Ti by 1.5 Å", "r2SCAN_energies_along_it_eV": [0.11, 0.26, 0.4, 0.33, 0.17, 0.0]}, {"hop": 3, "between": ["E", "C"], "largest_moves": "Ti by 1.6 Å", "r2SCAN_energies_along_it_eV": [0.48, 0.6, 0.8, 0.42, 0.24]}, {"hop": 4, "between": ["E", "D"], "largest_moves": "W by 1.6 Å", "r2SCAN_energies_along_it_eV": [0.48, 0.8, 1.17, 1.41, 1.21, 0.63, 0.37], "is_the_highest": true}, {"hop": 5, "between": ["F", "D"], "largest_moves": "Ti by 1.4 Å", "r2SCAN_energies_along_it_eV": [1.2, 1.23, 0.94, 0.63, 0.37]}], "a_sequence_of_hops_that_repeats": [1, 2, 2, 1, 3, 4, 5, 5, 4, 3], "at_the_highest_saddle": "Nearest to the guest are 4 O at 1.76 to 1.81 Å."}, "r2SCAN_as_relaxed_by_sites_in_the_supercell_eV": {"72": 1.62, "270": 1.41, "72, for the larger cell's form and saddle": 1.3}, "structures": {"about": "The cells are the host's r²SCAN ones. The atoms are those within 4.5 Å of the guest, in Å from it, as r²SCAN relaxed them. The saddle needn't lie beside the lowest form.", "space_group": "P4_2/mnm (136)", "conventional_cell_ang": [[4.597, 0.0, 0.0], [0.0, 4.597, 0.0], [0.0, 0.0, 2.953]], "supercell_ang": [[13.791, 0.0, 0.0], [0.0, 13.791, 0.0], [0.0, 0.0, 14.767]], "lowest_form": ["W 0.00 0.00 0.00", "O 0.87 -0.91 1.36", "O -0.89 0.91 1.35", "O 1.40 1.30 -0.08", "O -1.43 -1.30 -0.08", "O 0.83 -1.06 -1.47", "O -0.87 1.06 -1.47", "Ti -0.02 0.00 3.07", "O 1.38 1.38 2.91", "O 3.22 -1.38 0.01", "O -1.40 -1.37 2.92", "Ti -0.12 1.89 -2.97", "O -3.25 1.38 0.01", "O 1.46 -3.22 -0.02", "Ti 0.09 -1.89 -2.99", "O -1.49 3.22 -0.02", "Ti -2.34 -2.28 1.52", "Ti 2.32 2.30 1.52", "O 1.60 1.34 -2.97", "O -1.62 -1.34 -2.96", "Ti 2.37 -2.39 1.50", "Ti -2.39 2.38 1.50", "Ti 2.55 -2.31 -1.43", "Ti -2.53 -2.31 -1.48", "Ti 2.50 2.34 -1.49", "Ti -2.58 2.31 -1.43", "O 0.76 3.50 -1.60", "O -0.79 -3.51 -1.59", "O 0.86 3.65 1.43", "O -0.89 -3.65 1.44", "O 3.70 0.91 1.45", "O -3.73 -0.91 1.45", "O 3.76 0.93 -1.48", "O -3.79 -0.93 -1.48", "Ti 0.01 -4.45 -0.04", "Ti -0.05 4.46 -0.03"], "highest_saddle": ["W 0.00 0.00 0.00", "O -0.13 1.76 0.00", "O 0.44 -0.59 1.63", "O 0.44 -0.59 -1.63", "O -1.66 -0.71 0.00", "O -0.11 -2.64 0.00", "O 2.56 -1.11 0.00", "Ti -1.03 -2.20 1.65", "Ti -1.03 -2.20 -1.65", "O 2.35 1.30 -1.43", "O 2.35 1.30 1.44", "O -2.40 1.38 -1.48", "O -2.40 1.38 1.48", "Ti 3.29 0.56 0.00", "Ti 1.43 0.57 -3.02", "Ti 1.43 0.57 3.02", "O -0.06 1.87 -2.91", "O -0.06 1.87 2.91", "Ti -1.09 2.92 1.58", "Ti -1.09 2.92 -1.58", "Ti -3.48 0.59 0.00", "O -1.88 -1.00 -2.92", "O -1.88 -1.00 2.92", "O -1.89 3.65 0.00", "O 2.70 -0.96 -2.96", "O 2.70 -0.96 2.96", "O -0.13 -2.84 3.05", "O -0.13 -2.84 -3.05", "O 2.19 -3.29 1.50", "O 2.18 -3.29 -1.50", "O -2.45 -3.29 -1.45", "O -2.45 -3.29 1.45", "Ti 3.58 -2.03 -1.53", "Ti -3.24 0.45 -2.93", "Ti -3.24 0.45 2.93", "Ti 3.59 -2.02 1.53", "O -4.16 -0.46 -1.44", "O -4.16 -0.46 1.44", "O 0.37 4.17 1.47", "O 0.37 4.17 -1.46", "Ti 1.30 -4.24 0.00", "O 0.42 -0.42 -4.40", "O 0.42 -0.42 4.41"]}, "warnings_in_any_run_including_those_set_aside": {"cutoff_below_recommended": "The cutoff of 420 eV is below the recommended 500 eV.", "changed_orbitals": "An atom's p, d or f electrons moved to other orbitals or atoms between two SCF runs.", "lost_moment": "An atom or the cell lost its initial magnetic moment.", "changed_spin": "The magnetic moment of an atom or the cell changed by 0.1 Bohr magnetons between two SCF runs.", "neb_end_point": "The first end point is at least 1.608 eV higher than another geometry on the same side of the energy maximum, so the barrier from this end point is underestimated.", "no_starting_moments": "The calculation may have missed a lower-energy magnetic state."}, "run_times": ["a first look at one charge, with several r²SCAN relaxations side by side, in our DFT code (73 atoms): 190 s on 16 vCPUs (AMD EPYC).", "a stretch of the search, which is many r²SCAN relaxations and elastic bands, in our DFT code, 5 runs (73 to 271 atoms): 739 to 7,257 s each on 16 vCPUs (AMD EPYC).", "r²SCAN single point, in our DFT code, 2 runs (73 atoms): 15 to 17 s each on 16 vCPUs (AMD EPYC).", "r²SCAN single point, at the higher cutoff and on the finer mesh, in our DFT code, 4 runs (271 atoms): 315 to 354 s each on 16 vCPUs (AMD EPYC).", "relaxations in r²SCAN and then in HSE06, in our DFT code, 2 runs (73 atoms): 70 to 79 s each on 16 vCPUs (AMD EPYC).", "elastic bands in r²SCAN and then in HSE06, with their ends' relaxations, in our DFT code, 2 runs (73 atoms): 232 to 331 s each on 16 vCPUs (AMD EPYC).", "HSE06 single point, in our DFT code (73 atoms): 40 s on 16 vCPUs (AMD EPYC).", "r²SCAN single points that test a closed shell against spin-polarised states, in our DFT code, 3 runs (73 to 271 atoms): 38 to 722 s each on 16 vCPUs (AMD EPYC)."]}